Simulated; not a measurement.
{"formula": "CrNi15Cu4", "space_group": "P4/mmm", "property": "magnetic ground state among collinear orders", "method": {"name": "r²SCAN", "program": "dft", "known_error": "On metals of V to Ni other than oxides and halides in our tests, it told rightly whether a magnet has a net moment or is an antiferromagnet in 82 of 96, made strong magnets' net moments 14% too large on average, and gave moments to 13 of 22 that have no magnetic order. Its competing phases and elements may have used any of our builds. Put on one zero, their energies agreed within 0.13 meV per atom in nine of ten, but about one magnetic run in fifty ended in another state."}, "notes": ["The moments are spins alone, and a site's is that within a sphere whose radius is about 0.4 of its atom's shortest bond.", "A label such as Ni1 counts that element's sites, in the structure's order.", "Moments that are too large can reverse the polarisation's sign, as they do in iron.", "r²SCAN puts the magnetic metals Cr, Fe and Co too low in energy beside many of their compounds, so one that has been made can seem unstable, most of all where that element is among its competing phases.", "In our tests r²SCAN made most magnetic metals' net moments too large, a few by over half. A weak moment can be several times too large, and even a large one may not be real."], "caution": "Some of these results are doubtful; see the notes after them.", "values": {"magnetic_order": "ferrimagnetic", "kind_of_order_is_decided_in_this_method": false, "net_moment_μB_per_formula_unit": 7.6, "magnetisation_T": 0.41, "site_moments_μB": {"Cr": [2.42, -2.5], "Ni1": 0.31, "Ni2": 0.62, "Ni3": 0.63, "Ni4": 0.61, "Ni5": 0.43, "Ni6": 0.63, "Cu1": [0.04, 0.0]}, "spin_polarisation_at_fermi_level_percent": -51, "list_of_orders": [{"order": "the ground state's order (spins opposed in all of the Cr–Cr pairs at 3.50 Å, none at 4.95 Å and none at 17.50 Å)", "energy_meV_per_magnetic_atom": -0.4}, {"order": "parallel spins", "energy_meV_per_magnetic_atom": 0}, {"order": "parallel spins on Cr with Ni2, Ni3, Ni4, Ni5 and Ni6 opposed", "energy_meV_per_magnetic_atom": 1.4}, {"order": "spins opposed in half of the Cr–Cr pairs at 3.50 Å, half at 4.95 Å and all at 17.50 Å", "energy_meV_per_magnetic_atom": 3.8}]}, "structure": {"cell": {"a": 3.504, "c": 17.51}, "sites": [["Cr", "1a", 0, 0, 0], ["Ni", "1c", 0.5, 0.5, 0], ["Ni", "2e", 0, 0.5, 0.5], ["Ni", "2h", 0.5, 0.5, 0.201], ["Ni", "2h", 0.5, 0.5, 0.4004], ["Ni", "4i", 0, 0.5, 0.1009], ["Ni", "4i", 0, 0.5, 0.3008], ["Cu", "2g", 0, 0, 0.2015], ["Cu", "2g", 0, 0, 0.4004]], "relaxed_in": "r²SCAN", "starting_structure": "a calculated one from the Alexandria database"}, "ground_state": {"method": "r²SCAN", "program": "dft", "energy_above_hull_meV_per_atom": 47}, "notes_on_the_results": {"notes": ["By their coarse meshes of k-points, the list's energies can be several meV off.", "The polarisation is averaged over about 0.1 eV, and is negative since it favours the minority spin.", "The magnetic order is undecided, since the lowest states are too close to rank with confidence. One of them has a net moment of 10.1 μB per formula unit, and the values are for another. Spins are parallel out to 2.48 Å, and opposed in all of the Cr–Cr pairs at 3.50 Å and in none of the Ni2–Ni2 pairs at 3.50 Å. That leaves out the Ni atoms with smaller moments.", "This is the lowest state found from ten collinear starts. The list's distances and energies, per magnetic atom, are from rougher runs with fewer k-points, on the structure relaxed from parallel spins. With the two compared states relaxed and with the full k-points, this state lies 0.5 meV per magnetic atom below parallel spins. The list leaves out further states, from +5.6 up. The atoms that count as magnetic here are all of the Cr and 2/3 of the Ni.", "By our own fit to the orders' energies, the couplings compete. So a non-collinear order, which this search leaves out, may be lower."]}}